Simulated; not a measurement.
{"formula": "K2PtBr6", "space_group": "Fm-3m", "property": "surface energy and band edges", "of": {"face": "(1 1 0)", "termination": "2 Br, with K2PtBr2 at 1.75 Å beneath it as cut"}, "method": {"name": "r²SCAN+rVV10 on a slab, with HSE06 for the band edges that are marked so", "program": "dft", "known_error": "In our tests on ten faces, ionisation energies were on average 0.4 eV off in HSE06 and 0.8 in r²SCAN, and up to 1.1 and 1.7 too low (MgO), and seven faces' affinities 0.3 and 0.4 eV off on average, and up to 0.9 and 1.2; the surface energy is untested."}, "notes": ["The band edges are the crystal's own, and leave out the face's states in the gap.", "The cut parts a slightly buckled plane of atoms, and a face that ends in the whole plane can have very different values.", "The cut breaks 16.2 K–Br (3.62 Å) bonds per nm², for the two new faces together.", "The slab is bare and stoichiometric. A learned potential (PET-OMat) chose its cut and starting positions, from which r²SCAN+rVV10 relaxed it, with its middle held. A reconstruction may have been missed.", "The values leave out spin–orbit coupling.", "The remaining notes are on the crystal's structure and ground state.", "In our tests on compounds of Rh, Ir, Pd, Pt or Au with oxygen or a halogen, the gap in r²SCAN+rVV10 was typically 30 to 50% narrower than HSE06's, which may itself be too wide."], "values": {"surface_energy_J_per_m2": 0.21, "ionisation_energy_eV": 6.87, "electron_affinity_eV": 5.65, "ionisation_energy_hse06_eV": 7.34, "electron_affinity_hse06_eV": 5.36, "gap_at_face_eV": 1.1, "filled_surface_states_above_valence_top_eV": 0.12, "tensile_surface_stress_averaged_over_directions_N_per_m": 0.0, "outer_atoms_move_out_from_slab_middle_A": {"Br": -0.07}}, "structure": {"cell": {"a": 10.227}, "sites": [["K", "8c", 0.25, 0.25, 0.25], ["Pt", "4a", 0, 0, 0], ["Br", "24e", 0.2422, 0, 0]], "relaxed_in": "r²SCAN+rVV10", "starting_structure": "a measured one from the Crystallography Open Database", "slab": {"atoms": 45, "thickness_A": 18.1, "surface_cell": {"a": 7.23, "b": 10.23, "gamma": 90.0}}}, "ground_state": {"method": "r²SCAN+rVV10", "program": "dft", "energy_above_hull_meV_per_atom": 0, "magnetic_order": "none"}, "run_times": {"this_property": ["The learned potential PET-OMat, first guess at the structure, which DFT may not use (9 atoms): 10 s on 4 vCPUs (AMD EPYC).", "The learned potential PET-OMat, screening and relaxations of candidate slabs, 3 runs (at most 128 atoms): from 35 s (1 face) to 3.0 min (7 faces) on 16 vCPUs (AMD EPYC), summing to 4.7 min.", "r²SCAN+rVV10 relaxation in a fixed cell, 6 runs (cell with vacuum): from 13 s (36 atoms, 9 k-points, 2 steps) to 54 s (72 atoms, 3 k-points, 4 steps) on 16 vCPUs (AMD EPYC), summing to 2.8 min.", "r²SCAN+rVV10 single point, 6 runs: from 9 s (9 atoms, 42 k-points) to 41 s (27 atoms, 6 k-points, cell with vacuum) on 4 vCPUs (AMD EPYC), summing to 2.2 min.", "r²SCAN+rVV10 single point, 6 runs: from 11 s (9 atoms, 99 k-points) to 45 s (72 atoms, 9 k-points, cell with vacuum) on 16 vCPUs (AMD EPYC), summing to 2.2 min.", "r²SCAN+rVV10 single point with band energies, 3 runs (cell with vacuum): from 15 s (36 atoms, 9 k-points, bands at 7 k-points) to 94 s (72 atoms, 9 k-points, bands at 15 k-points) on 16 vCPUs (AMD EPYC), summing to 2.4 min.", "r²SCAN+rVV10 single point with band energies, 2 runs (9 atoms, bands at 1 k-point): 5 s (3×3×3 k-mesh) and 6 s (4×4×4 k-mesh) on 4 vCPUs (AMD EPYC).", "HSE06 single point (9 atoms, 4×4×4 k-mesh): 17 s on 16 vCPUs (AMD EPYC).", "HSE06 single point, 3 runs (cell with vacuum): from 28 s (27 atoms, 4 k-points) to 65 s (45 atoms, 2 k-points) on 16 vCPUs (AMD EPYC), summing to 2.1 min.", "Together these used 4.0 vCPU-hours.", "These runs were for 3 cuts of its faces together."]}}